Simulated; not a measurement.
{"formula": "C10H24Cl4CuN4S2", "space_group": "P-1", "property": "electric field gradients and quadrupole couplings", "method": {"name": "r²SCAN+rVV10", "program": "dft", "known_error": "In our tests on 74 crystals, none a known magnet or with a U, 83 quadrupole couplings lay typically 10% from the measured ones, but small ones can be far off, and in four salts with nearly degenerate d orbitals Fe's Mössbauer splittings were mostly 1.6 to 3 times too large."}, "notes": ["The gradients are for atoms at rest. Vzz is the tensor's principal value of largest size. A coupling is the size of eQVzz/h, for the isotope's tabulated quadrupole moment Q (Stone, IAEA, INDC(NDS)-0833, 2021). A site's number counts its element's sites in the structure's order.", "The gradients are those of the magnetic state, whose order, uneven filling of the orbitals or slight distortion can give a site a gradient or an asymmetry that the structure's symmetry forbids. Where it makes a site's atoms differ, the largest is given. An NQR line leaves out the hyperfine field of that order, which would split it.", "Our tests had no ²H, and no ¹⁴N in a molecule. Where water or a CH₃, NH₃ or NH₄ group turns, a measured coupling is an average, and can be far smaller.", "The remaining notes are on the crystal's structure and ground state.", "r²SCAN binds monovalent Cu in halides too weakly against divalent Cu and the metal, by 0.3 to 0.5 eV for each Cu atom in our tests against measurement. So it makes the real CuCl, CuBr and CuI unstable, and halides with less Cu too stable.", "Without a U, the gap in r²SCAN+rVV10 of a compound with moments on an open d shell can be several times too narrow.", "r²SCAN+rVV10 can choose the wrong magnetic order, or give one to a crystal that really has none."], "caution": "Some of these results are doubtful; see the notes after them.", "values": {"sites": {"N1": {"Vzz_1e21_V_per_m2": -7.41, "asymmetry": 0.37, "isotope": "14N", "quadrupole_coupling_size_MHz": 3.66, "highest_NQR_line_MHz": 3.08}, "N2": {"Vzz_1e21_V_per_m2": -6.99, "asymmetry": 0.4, "isotope": "14N", "quadrupole_coupling_size_MHz": 3.46, "highest_NQR_line_MHz": 2.94}, "H1": {"Vzz_1e21_V_per_m2": 3.14, "asymmetry": 0.17, "isotope": "2H", "quadrupole_coupling_size_MHz": 0.217, "highest_NQR_line_MHz": 0.172}, "H2": {"Vzz_1e21_V_per_m2": 3.65, "asymmetry": 0.18, "isotope": "2H", "quadrupole_coupling_size_MHz": 0.252, "highest_NQR_line_MHz": 0.2}, "H3": {"Vzz_1e21_V_per_m2": 2.67, "asymmetry": 0.05, "isotope": "2H", "quadrupole_coupling_size_MHz": 0.185, "highest_NQR_line_MHz": 0.141}, "H4": {"Vzz_1e21_V_per_m2": 2.63, "asymmetry": 0.03, "isotope": "2H", "quadrupole_coupling_size_MHz": 0.182, "highest_NQR_line_MHz": 0.138}, "H5": {"Vzz_1e21_V_per_m2": 2.73, "asymmetry": 0.03, "isotope": "2H", "quadrupole_coupling_size_MHz": 0.188, "highest_NQR_line_MHz": 0.143}, "H6": {"Vzz_1e21_V_per_m2": 2.67, "asymmetry": 0.04, "isotope": "2H", "quadrupole_coupling_size_MHz": 0.185, "highest_NQR_line_MHz": 0.14}, "H7": {"Vzz_1e21_V_per_m2": 2.65, "asymmetry": 0.02, "isotope": "2H", "quadrupole_coupling_size_MHz": 0.183, "highest_NQR_line_MHz": 0.138}, "H8": {"Vzz_1e21_V_per_m2": 3.42, "asymmetry": 0.15, "isotope": "2H", "quadrupole_coupling_size_MHz": 0.236, "highest_NQR_line_MHz": 0.186}, "H9": {"Vzz_1e21_V_per_m2": 2.69, "asymmetry": 0.02, "isotope": "2H", "quadrupole_coupling_size_MHz": 0.186, "highest_NQR_line_MHz": 0.141}, "H10": {"Vzz_1e21_V_per_m2": 2.72, "asymmetry": 0.04, "isotope": "2H", "quadrupole_coupling_size_MHz": 0.188, "highest_NQR_line_MHz": 0.143}, "H11": {"Vzz_1e21_V_per_m2": 3.22, "asymmetry": 0.18, "isotope": "2H", "quadrupole_coupling_size_MHz": 0.223, "highest_NQR_line_MHz": 0.177}, "H12": {"Vzz_1e21_V_per_m2": 2.66, "asymmetry": 0.01, "isotope": "2H", "quadrupole_coupling_size_MHz": 0.184, "highest_NQR_line_MHz": 0.138}, "Cu": {"Vzz_1e21_V_per_m2": -10.4, "asymmetry": 0.08, "Vzz_axis": "at 90° to its shortest bond (to Cl)", "isotope": "63Cu", "quadrupole_coupling_size_MHz": 55.4, "highest_NQR_line_MHz": 27.7}, "C1": {"Vzz_1e21_V_per_m2": 2.8, "asymmetry": 0.05}, "C2": {"Vzz_1e21_V_per_m2": 1.14, "asymmetry": 0.61}, "C3": {"Vzz_1e21_V_per_m2": 3.29, "asymmetry": 0.19}, "C4": {"Vzz_1e21_V_per_m2": -0.53, "asymmetry": 0.66}, "C5": {"Vzz_1e21_V_per_m2": -0.53, "asymmetry": 0.88}, "S": {"Vzz_1e21_V_per_m2": -21.2, "asymmetry": 0.95, "isotope": "33S", "quadrupole_coupling_size_MHz": 35.5, "highest_NQR_line_MHz": 20.3}, "Cl1": {"Vzz_1e21_V_per_m2": 13.3, "asymmetry": 0.08, "isotope": "35Cl", "quadrupole_coupling_size_MHz": 26.2, "highest_NQR_line_MHz": 13.1}, "Cl2": {"Vzz_1e21_V_per_m2": 12.5, "asymmetry": 0.12, "isotope": "35Cl", "quadrupole_coupling_size_MHz": 24.7, "highest_NQR_line_MHz": 12.4}}}, "structure": {"cell": {"a": 7.556, "b": 7.88, "c": 8.728, "alpha": 102.25, "beta": 93.23, "gamma": 114.34}, "sites": [["N", "2i", 0.027, 0.4852, 0.8035], ["N", "2i", 0.3568, 0.6859, 0.8341], ["H", "2i", 0.0559, 0.3964, 0.8602], ["H", "2i", 0.113, 0.5313, 0.2127], ["H", "2i", 0.164, 0.1461, 0.6497], ["H", "2i", 0.2185, 0.0234, 0.4786], ["H", "2i", 0.2911, 0.4387, 0.538], ["H", "2i", 0.3907, 0.0749, 0.8219], ["H", "2i", 0.357, 0.3155, 0.3769], ["H", "2i", 0.3896, 0.6011, 0.8922], ["H", "2i", 0.4218, 0.7399, 0.4347], ["H", "2i", 0.4325, 0.9419, 0.6465], ["H", "2i", 0.4726, 0.8097, 0.8294], ["H", "2i", 0.4873, 0.6156, 0.273], ["Cu", "1a", 0, 0, 0], ["C", "2i", 0.1717, 0.6449, 0.788], ["C", "2i", 0.2785, 0.1096, 0.6016], ["C", "2i", 0.3292, 0.992, 0.6988], ["C", "2i", 0.412, 0.4067, 0.4989], ["C", "2i", 0.4582, 0.2945, 0.6045], ["S", "2i", 0.1006, 0.7867, 0.6959], ["Cl", "2i", 0.218, 0.944, 0.1441], ["Cl", "2i", 0.2433, 0.3044, 0.0069]], "relaxed_in": "r²SCAN+rVV10", "starting_structure": "a measured one from the Crystallography Open Database"}, "ground_state": {"method": "r²SCAN+rVV10", "program": "dft", "energy_above_hull_meV_per_atom": 144, "magnetic_order": "antiferromagnetic"}, "notes_on_the_results": {"notes": ["By Löwdin's projections, Cu's d orbitals hold 9.42 electrons, and dxy + dx²−y² − (dxz + dyz)/2 − dz² is −0.51, with z along the axis of Vzz. These counts move charge from anions to cations, so they compare only between sites with like neighbours, and to about 0.03 electron. A positive imbalance makes Vzz more positive, but uneven p orbitals, which aren't counted, often outweigh it.", "Where the asymmetry is near 1, Vzz's sign and axis say little.", "The remaining notes are on the crystal's structure and ground state.", "Its volume ends 5% smaller than in the measured structure from which it began. The calculation leaves out thermal and zero-point expansion."]}, "run_times": {"this_property": ["r²SCAN+rVV10 single point with electric field gradients (90 atoms, 60 k-points, spin-polarised): 1.9 min on 16 vCPUs (Intel Xeon).", "r²SCAN+rVV10 single point (90 atoms, 60 k-points, spin-polarised): 3.2 min on 16 vCPUs (Intel Xeon).", "Together these used 81 vCPU-minutes."]}}